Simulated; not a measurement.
{"formula": "Mg14HfNb", "space_group": "Amm2", "property": "relaxed structure and formation energy", "method": {"name": "r²SCAN", "program": "dft", "known_error": "On alloys and other crystals with few anions or none in our tests, it missed measured formation enthalpies by 0.05 eV per atom and volumes by 1.5% on average. Its competing phases and elements may have used any of our builds. Put on one zero, their energies agreed within 0.13 meV per atom in nine of ten, but about one magnetic run in fifty ended in another state."}, "notes": ["A learned potential took the relaxation's first steps, and DFT finished it. No distortion of lower symmetry was looked for, except any that an order of spins or orbitals brings, so the crystal may be unstable against one.", "The values with spin–orbit coupling rest on a further run, with no atom moved and the spins started along c. All the others leave it out.", "The hull is built from a list of measured and predicted phases of these elements, in the same method. Most of those were relaxed by a learned potential and then loosely by DFT, which in a few left the potential's cell as it was.", "In our tests the cohesive energies of 22 transition metals missed by 0.4 eV per atom on average, and a compound carries its elements' errors in proportion.", "The states at the Fermi level are averaged over about 0.1 eV.", "A label such as Mg1 counts that element's sites, in the structure's order.", "The relaxed crystal is itself among the listed phases, one from the Materials Project.", "r²SCAN can give a metal moments that are too large, or that the real one lacks, and can choose the wrong order."], "caution": "Some of these results are doubtful; see the notes after them.", "values": {"formation_energy_eV_per_atom": 0.096, "energy_above_hull_meV_per_atom": 97, "cohesive_energy_eV_per_atom": 2.2, "band_gap_eV": 0.0, "states_at_fermi_level_per_eV_per_atom": 0.51, "unenhanced_sommerfeld_coefficient_mJ_per_K2_per_mol_of_atoms": 1.21, "density_g_per_cm3": 2.9, "volume_Å3_per_atom": 21.87, "magnetic_order": "antiferromagnetic", "kind_of_order_is_decided_in_this_method": true, "net_moment_μB_per_formula_unit": 0.0, "formation_energy_with_spin_orbit_eV_per_atom": 0.096, "band_gap_with_spin_orbit_eV": 0.0, "states_at_fermi_level_with_spin_orbit_per_eV_per_atom": 0.52, "dimensions_of_bonding": 3, "is_polar": true, "nearest_neighbours_Å": {"Mg–Mg": 3.02, "Mg–Nb": 3.02, "Hf–Nb": 3.05}, "neighbours": {"Mg1, Mg2 and Mg5": "12 Mg at 3.04 to 3.22 Å [anticuboctahedron]", "Mg3": "11 Mg at 3.05 to 3.24 Å and 1 Hf at 3.09 Å [anticuboctahedron]", "Mg4": "1 Nb at 3.02 Å and 11 Mg at 3.05 to 3.27 Å [anticuboctahedron]", "Mg6": "8 Mg at 3.02 to 3.16 Å, 2 Nb at 3.17 and 3.22 Å and 2 Hf at 3.18 and 3.20 Å [anticuboctahedron]", "Mg7": "10 Mg at 3.02 to 3.27 Å, 1 Nb at 3.09 Å and 1 Hf at 3.11 Å [anticuboctahedron]", "Hf": "2 Nb at 3.05 Å and 10 Mg at 3.09 to 3.20 Å [anticuboctahedron]", "Nb": "10 Mg at 3.02 to 3.22 Å and 2 Hf at 3.05 Å [anticuboctahedron]"}, "lowest_mixture_of_other_formulas": [{"formula": "Mg", "share_of_atoms": 0.812}, {"formula": "MgHf", "space_group": "P4/nmm", "share_of_atoms": 0.125, "formation_energy_eV_per_atom": -0.007, "structure_is_from": "Alexandria"}, {"formula": "Nb", "share_of_atoms": 0.062}], "energy_above_that_mixture_meV_per_atom": 97}, "structure": {"cell": {"a": 10.229, "b": 6.094, "c": 11.229}, "sites": [["Mg", "2a", 0, 0, 0], ["Mg", "2a", 0, 0, 0.4985], ["Mg", "4c", 0.25, 0, 0.6568], ["Mg", "4c", 0.2577, 0, 0.1555], ["Mg", "4d", 0, 0.2492, 0.2494], ["Mg", "4e", 0.5, 0.248, 0.7536], ["Mg", "8f", 0.2549, 0.248, 0.9124], ["Hf", "2b", 0.5, 0, 0.5019], ["Nb", "2b", 0.5, 0, 0.0016]], "relaxed_in": "r²SCAN", "before_relaxation": {"source": "a calculated one from the Alexandria database", "space_group": "Amm2", "cell": {"a": 10.262, "b": 6.118, "c": 11.235}, "sites": [["Mg", "2a", 0, 0, 0], ["Mg", "2a", 0, 0, 0.4986], ["Mg", "4c", 0.25, 0, 0.6592], ["Mg", "4c", 0.258, 0, 0.1554], ["Mg", "4d", 0, 0.249, 0.25], ["Mg", "4e", 0.5, 0.2484, 0.7528], ["Mg", "8f", 0.2561, 0.2475, 0.9138], ["Hf", "2b", 0.5, 0, 0.5032], ["Nb", "2b", 0.5, 0, 0.0008]]}}, "notes_on_the_results": {"notes": ["The formation energy is relative to hcp Mg, hcp Hf and bcc Nb.", "Learned potentials relaxed some other structures of this formula and put them higher, and DFT didn't calculate them, so one may still be lower. The nearest is in space group P-6m2, and is estimated to lie about 40 meV per atom higher."]}, "run_times": {"relaxation_and_ground_state": ["The learned potential PET-MAD, first guess at the structure, which DFT may not use (16 atoms): 10 s on 4 vCPUs (AMD EPYC).", "r²SCAN single point, 3 runs (16 atoms): from 32 s (108 k-points, light settings) to 49 s (32 k-points, spin-polarised) on 4 vCPUs (Intel Xeon), summing to 2.1 min.", "r²SCAN single point, 16 runs (spin-polarised): from 12 s (16 atoms, 108 k-points, light settings) to 5.4 min (32 atoms, 54 k-points, light settings) on 16 vCPUs (Intel Xeon), summing to 26 min.", "r²SCAN relaxation, 6 runs (spin-polarised): from 54 s (16 atoms, 120 k-points, 5 steps) to 7.9 min (32 atoms, 384 k-points, 4 steps) on 16 vCPUs (Intel Xeon), summing to 19 min.", "r²SCAN single point with band energies (32 atoms, 384 k-points, bands at 73 k-points, spin-polarised): 6.2 min on 16 vCPUs (Intel Xeon).", "r²SCAN single point with density of states (32 atoms, 45 k-points, 360-point k-mesh for the density of states, spin-polarised): 2.0 min on 16 vCPUs (Intel Xeon).", "r²SCAN+SOC single point with density of states (32 atoms, 45 k-points, 360-point k-mesh for the density of states): 4.9 min on 16 vCPUs (Intel Xeon).", "Together these used 16 vCPU-hours."]}}